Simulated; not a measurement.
{"formula": "HgO", "space_group": "Pnma", "property": "orbital make-up of the electronic states", "method": {"name": "r²SCAN+rVV10, with Löwdin's projections of the states", "program": "our DFT code", "known_error": "In our tests on 61 crystals, our DFT code and VASP agreed within 0.05 eV on a centre and 1 point on a share nine times in ten, but another choice of orbitals often changes a share by 10 to 60% of itself, and typically moves a centre by 0.1 eV, or by 0.3 for an early metal's d and 0.7 for a metal's p."}, "notes": ["Our DFT code projects the states on free atoms' orbitals, made orthogonal by Löwdin's method, and our own script averages over energy, so counts and shares are approximate.", "A shell's centre is the mean energy of the middle 80% of its filled states, over all its element's atoms, and its marks are the means around their 10% and 90% points. Its count includes its share of the bonds, so a formally empty shell has one too.", "What a shell has below the lowest energy that is counted, as in the 2s bands of N, O and F, is left out, so its count can be short.", "Energies are from the valence-band top, and states are counted down to −12 eV, or −17 for Hg 5d. A shell may have gaps between its marks, so its centre is a mean and needn't be a level. Weight in a distant band can pull a mark far out, and the centre too.", "The shares of the highest filled and the lowest empty state are means over any states that are degenerate with them. Those within 0.3 eV can differ, since a flatter band nearby can outweigh that state.", "The rest of the states lies in shells that aren't named, such as most elements' outer s, or in no orbital, as between the atoms. Most metals' empty p shells aren't projected on, so their neighbours' counts and shares take in part of that weight.", "These states are calculated without spin–orbit coupling, which would split Hg 5d.", "The remaining notes are on the crystal's structure and ground state.", "The gap in r²SCAN+rVV10 is typically 20 to 30% too narrow, by our tests."], "values": {"filled_shells": {"Hg 5d": {"electrons_per_atom": 9.7, "centre_eV": -5.66, "lower_mark_eV": -6.9, "upper_mark_eV": -3.7}, "O 2p": {"electrons_per_atom": 5.1, "centre_eV": -2.67, "lower_mark_eV": -6.8, "upper_mark_eV": -0.6}}, "shares_within_0.3_eV_of_the_valence_band_top_percent": {"O 2p": 79, "Hg 5d": 16, "the rest": 4}, "shares_within_0.3_eV_of_the_conduction_band_bottom_percent": {"O 2p": 45, "Hg 5d": 21, "the rest": 34}, "shares_of_the_highest_filled_state_percent": {"O 2p": 80, "Hg 5d": 17, "the rest": 3}, "shares_of_the_lowest_empty_state_percent": {"O 2p": 47, "Hg 5d": 24, "the rest": 29}}, "structure": {"cell": {"a": 6.642, "b": 5.483, "c": 3.519}, "sites": [["Hg", "4c", 0.1143, 0.25, 0.2491], ["O", "4c", 0.3634, 0.25, 0.5858]], "relaxed_in": "r²SCAN+rVV10", "starting_structure": "a measured one from the Crystallography Open Database"}, "ground_state": {"method": "r²SCAN+rVV10", "program": "our DFT code", "energy_above_hull_meV_per_atom": 0, "magnetic_order": "none"}, "run_times": {"this_property": ["Our DFT code, r²SCAN+rVV10 single point with density of states (8 atoms, 140 k-points, 1,440-point k-mesh for the density of states): 13 s on 16 vCPUs (Intel Xeon)."]}}